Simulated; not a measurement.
{"material": "amorphous Hf₀.₆Mg₀.₄O₁.₆ on GaN", "family": "amorphous insulators on GaN and silicon carbide", "design": {"channel": "GaN", "host": "Hf", "guest": "Mg", "share": 0.4, "nitrogen": 0}, "what": "one cell of amorphous Hf₀.₆Mg₀.₄O₁.₆", "formula": "Hf24Mg16O64", "method": "Quenched from the melt with the learned potential PET-MAD, which also gave the vibrations, and relaxed with its cell in r²SCAN (our DFT code). The gap with vibrations is from one snapshot, so its difference from the gap at rest is noisy. A gap is at Γ. It passes over one filled level for every 20 anions, and up to as many empty ones that are spread over fewer than ten atoms. The optical permittivity is from r²SCAN in VASP.", "check_against_measurements": {"summary": "Barriers for holes were compared with 18 photoemission values from three groups, mostly of simple oxides on GaN. A change of insulator within one group's values was 0.63 eV off, against 1.03 eV for predicting no change, but among the metal oxides alone it was hardly better than predicting no change. Barriers for electrons failed the same check (1.6 eV off, no better than no change), and oxynitrides, the interface's own dipole and the other properties are unchecked.", "properties": {"barrier for holes": {"bar": "missed, with an error in a change of 0.63 eV, where 0.5 was allowed and predicting no change gives 1.03", "least_change_taken_as_resolved": "0.65 eV"}}, "failed": {"barrier for electrons": "an error in a change of 1.63 eV, against a bar of 0.50 and 1.60 for predicting no change"}}, "known_limit": "Against 12 measured cases on GaN and SiC, ten of this method's conduction edges were within about 0.8 eV, as often high as low. MgO's was about 3 eV too low, and that of an oxide of Al and Ti 1.5 eV too high. So a change in the barrier for electrons between insulators was no better than predicting none.", "caveats": ["By our own rule, a cell is partly crystallised if its cations' strongest Bragg peak is over half a perfect crystal's. Glassy ones have 0.15 to 0.4 of it, and some lie between.", "The hybrid's gaps of these glasses can miss those of real films by about 2 eV either way. Silica's is 9.9 eV against a measured 8.9 (Afanas'ev and Stesmans, 2000), and MgO's barriers on GaN are 2.3 eV for holes and 0.1 for electrons, against a measured 1.2 and 2.8 (Supardan and colleagues, 2019)."], "quench_ps": 13.8, "partly_crystallised": false, "density_g_cm3": 7.292, "optical_permittivity_zz": 3.642, "gap_ev": {"r2scan": 4.779, "hse06": 5.78, "dielectric_dependent_pbe0": 6.751, "dielectric_dependent_pbe0_with_vibrations": 6.158}, "cations": {"Hf": {"anions_around": 6.125, "median_bond_angstrom": 2.084}, "Mg": {"anions_around": 4.812, "median_bond_angstrom": 2.028}}, "largest_force_left_ev_angstrom": 0.02, "structure_from_learned_potential": {"lattice_angstrom": [[10.923, 0.0, 0.0], [0.0, 10.923, 0.0], [0.0, 0.0, 10.923]], "sites_fractional": [["O", 0.1745, 0.9028, 0.4065], ["O", 0.7425, 0.7879, 0.1671], ["Hf", 0.8398, 0.1615, 0.9381], ["O", 0.9888, 0.7269, 0.7598], ["Hf", 0.9988, 0.9648, 0.4272], ["Mg", 0.4458, 0.5147, 0.2545], ["O", 0.6863, 0.6002, 0.6308], ["O", 0.5017, 0.694, 0.2081], ["Mg", 0.9179, 0.4703, 0.4157], ["O", 0.3167, 0.3927, 0.211], ["O", 0.1876, 0.6839, 0.5913], ["Mg", 0.8683, 0.9267, 0.1088], ["Hf", 0.6519, 0.1919, 0.2276], ["O", 0.7259, 0.7369, 0.8806], ["O", 0.044, 0.949, 0.6263], ["Hf", 0.4791, 0.1805, 0.5083], ["Hf", 0.7927, 0.4641, 0.6955], ["O", 0.2226, 0.425, 0.5841], ["Mg", 0.3984, 0.5072, 0.9996], ["O", 0.4376, 0.2489, 0.6677], ["Hf", 0.6175, 0.6948, 0.0613], ["Mg", 0.2092, 0.0115, 0.0067], ["Hf", 0.0294, 0.3951, 0.9517], ["Hf", 0.8445, 0.7249, 0.3215], ["O", 0.0639, 0.125, 0.3528], ["Mg", 0.5181, 0.068, 0.0043], ["O", 0.2111, 0.1101, 0.1605], ["O", 0.4632, 0.7002, 0.5671], ["Mg", 0.1417, 0.2764, 0.4812], ["O", 0.922, 0.1099, 0.1037], ["O", 0.2827, 0.854, 0.0436], ["Mg", 0.3807, 0.0959, 0.7799], ["O", 0.7677, 0.5735, 0.0448], ["Hf", 0.8877, 0.6683, 0.934], ["O", 0.3129, 0.9381, 0.7104], ["O", 0.6493, 0.4823, 0.8312], ["Mg", 0.3999, 0.8071, 0.9145], ["Hf", 0.8223, 0.193, 0.62], ["O", 0.5145, 0.81, 0.7707], ["O", 0.8715, 0.0783, 0.7646], ["O", 0.1589, 0.7305, 0.2161], ["Hf", 0.3217, 0.248, 0.093], ["Hf", 0.3459, 0.5613, 0.5262], ["O", 0.5516, 0.0542, 0.8266], ["Hf", 0.3061, 0.3565, 0.7493], ["O", 0.6728, 0.2197, 0.0318], ["O", 0.4083, 0.5142, 0.7087], ["Hf", 0.063, 0.1085, 0.7446], ["O", 0.4852, 0.6437, 0.9317], ["O", 0.2245, 0.1917, 0.7364], ["O", 0.0214, 0.216, 0.8925], ["O", 0.8122, 0.283, 0.2759], ["Mg", 0.6141, 0.6505, 0.4694], ["Hf", 0.2672, 0.0344, 0.3205], ["O", 0.4918, 0.9944, 0.5079], ["O", 0.7245, 0.8921, 0.655], ["O", 0.349, 0.3527, 0.9342], ["O", 0.4763, 0.173, 0.1548], ["O", 0.5519, 0.8733, 0.015], ["Mg", 0.5765, 0.8713, 0.2517], ["O", 0.0611, 0.3745, 0.3437], ["O", 0.2634, 0.5838, 0.3629], ["O", 0.1157, 0.9669, 0.86], ["Hf", 0.1494, 0.7252, 0.033], ["Hf", 0.6908, 0.4104, 0.9938], ["O", 0.9209, 0.5121, 0.8288], ["O", 0.2215, 0.7154, 0.8524], ["O", 0.5, 0.5053, 0.4293], ["O", 0.0348, 0.5665, 0.0377], ["O", 0.304, 0.1722, 0.4363], ["Hf", 0.5468, 0.6284, 0.7505], ["O", 0.1073, 0.34, 0.111], ["Hf", 0.0805, 0.569, 0.6961], ["Hf", 0.1547, 0.5117, 0.2224], ["O", 0.1491, 0.4455, 0.8147], ["Hf", 0.6808, 0.9706, 0.4899], ["O", 0.6528, 0.1434, 0.5695], ["Hf", 0.1644, 0.842, 0.7316], ["O", 0.7701, 0.9904, 0.966], ["O", 0.5662, 0.2708, 0.3692], ["O", 0.7551, 0.565, 0.3755], ["Mg", 0.1242, 0.7203, 0.3985], ["O", 0.9333, 0.786, 0.4786], ["O", 0.3464, 0.109, 0.957], ["Mg", 0.6635, 0.4125, 0.413], ["O", 0.7901, 0.2943, 0.7803], ["O", 0.4003, 0.9259, 0.2725], ["O", 0.2715, 0.5872, 0.0876], ["O", 0.6629, 0.0288, 0.2969], ["Mg", 0.4404, 0.8663, 0.617], ["O", 0.0085, 0.2173, 0.5985], ["O", 0.9297, 0.8939, 0.2752], ["Hf", 0.9859, 0.2346, 0.2251], ["O", 0.5535, 0.4688, 0.1006], ["O", 0.8478, 0.0493, 0.4921], ["Hf", 0.6629, 0.9161, 0.8334], ["O", 0.9767, 0.8022, 0.0173], ["O", 0.7808, 0.3614, 0.5402], ["O", 0.9513, 0.5135, 0.5906], ["Mg", 0.3373, 0.7732, 0.2016], ["O", 0.6756, 0.8051, 0.4034], ["O", 0.9939, 0.6056, 0.3163], ["Mg", 0.8938, 0.8327, 0.6474], ["O", 0.8657, 0.3458, 0.0199]]}, "structure_after_r2scan": {"lattice_angstrom": [[10.891, 0.175, 0.021], [0.175, 11.096, 0.096], [0.021, 0.096, 10.739]], "sites_fractional": [["O", 0.1775, 0.901, 0.4076], ["O", 0.7429, 0.7856, 0.168], ["Hf", 0.8422, 0.1626, 0.9385], ["O", 0.9928, 0.7237, 0.7638], ["Hf", 0.9988, 0.9636, 0.4245], ["Mg", 0.4341, 0.5172, 0.2517], ["O", 0.6848, 0.6035, 0.629], ["O", 0.5036, 0.6954, 0.2174], ["Mg", 0.9162, 0.4714, 0.4123], ["O", 0.3157, 0.3854, 0.2167], ["O", 0.1866, 0.6832, 0.5902], ["Mg", 0.8688, 0.9243, 0.1058], ["Hf", 0.6478, 0.1897, 0.2226], ["O", 0.7303, 0.7401, 0.8913], ["O", 0.0422, 0.9485, 0.6251], ["Hf", 0.4797, 0.184, 0.5054], ["Hf", 0.7914, 0.465, 0.6938], ["O", 0.222, 0.4278, 0.5818], ["Mg", 0.4017, 0.5066, 0.993], ["O", 0.4405, 0.2498, 0.6671], ["Hf", 0.6189, 0.6886, 0.0674], ["Mg", 0.1977, 0.0128, 0.0111], ["Hf", 0.0321, 0.392, 0.949], ["Hf", 0.8457, 0.7263, 0.3254], ["O", 0.0588, 0.1219, 0.3506], ["Mg", 0.492, 0.0488, 0.0113], ["O", 0.2119, 0.1092, 0.1655], ["O", 0.4572, 0.7003, 0.5644], ["Mg", 0.143, 0.2784, 0.4826], ["O", 0.9313, 0.1049, 0.1011], ["O", 0.2822, 0.8574, 0.0453], ["Mg", 0.374, 0.0937, 0.7756], ["O", 0.7728, 0.5695, 0.0513], ["Hf", 0.8919, 0.6652, 0.9393], ["O", 0.308, 0.9396, 0.7036], ["O", 0.6499, 0.4864, 0.8335], ["Mg", 0.3986, 0.8055, 0.9143], ["Hf", 0.821, 0.1957, 0.617], ["O", 0.516, 0.8094, 0.7683], ["O", 0.8755, 0.0851, 0.7638], ["O", 0.1628, 0.739, 0.2182], ["Hf", 0.3149, 0.2485, 0.0923], ["Hf", 0.3464, 0.5611, 0.5259], ["O", 0.5403, 0.0477, 0.8333], ["Hf", 0.3075, 0.3558, 0.7474], ["O", 0.6801, 0.2287, 0.032], ["O", 0.4085, 0.5118, 0.7103], ["Hf", 0.0659, 0.1091, 0.7406], ["O", 0.4879, 0.6454, 0.934], ["O", 0.2227, 0.1974, 0.7261], ["O", 0.0251, 0.2179, 0.8883], ["O", 0.8067, 0.2793, 0.2742], ["Mg", 0.6098, 0.6502, 0.4611], ["Hf", 0.2675, 0.0352, 0.327], ["O", 0.4945, 0.9999, 0.5109], ["O", 0.7281, 0.8978, 0.6614], ["O", 0.3497, 0.3536, 0.9346], ["O", 0.4749, 0.1694, 0.1487], ["O", 0.5482, 0.8687, 0.0202], ["Mg", 0.5817, 0.8723, 0.2502], ["O", 0.0566, 0.3714, 0.3391], ["O", 0.2611, 0.5784, 0.361], ["O", 0.1133, 0.9656, 0.859], ["Hf", 0.1553, 0.7243, 0.0373], ["Hf", 0.6976, 0.4124, 0.9973], ["O", 0.9193, 0.5117, 0.8299], ["O", 0.2346, 0.7208, 0.8557], ["O", 0.5001, 0.5052, 0.4279], ["O", 0.0442, 0.5619, 0.0407], ["O", 0.3021, 0.1725, 0.4391], ["Hf", 0.5428, 0.6289, 0.748], ["O", 0.1153, 0.3328, 0.1067], ["Hf", 0.0781, 0.5678, 0.6902], ["Hf", 0.1536, 0.5041, 0.2217], ["O", 0.1511, 0.4493, 0.814], ["Hf", 0.6831, 0.973, 0.4909], ["O", 0.6534, 0.1456, 0.5669], ["Hf", 0.1654, 0.8408, 0.731], ["O", 0.7687, 0.9954, 0.9659], ["O", 0.5628, 0.2737, 0.3631], ["O", 0.7548, 0.5666, 0.3694], ["Mg", 0.1237, 0.7189, 0.3983], ["O", 0.9382, 0.7847, 0.4816], ["O", 0.3296, 0.1115, 0.9539], ["Mg", 0.6648, 0.4119, 0.3997], ["O", 0.7904, 0.2983, 0.7827], ["O", 0.4051, 0.9311, 0.2741], ["O", 0.2803, 0.5845, 0.0953], ["O", 0.6643, 0.0281, 0.294], ["Mg", 0.4392, 0.8668, 0.6117], ["O", 0.0059, 0.2179, 0.5927], ["O", 0.9268, 0.892, 0.2752], ["Hf", 0.982, 0.2347, 0.2201], ["O", 0.5564, 0.472, 0.1029], ["O", 0.848, 0.0498, 0.4923], ["Hf", 0.6595, 0.9148, 0.84], ["O", 0.9785, 0.7967, 0.0199], ["O", 0.7772, 0.3648, 0.5381], ["O", 0.9491, 0.5123, 0.5876], ["Mg", 0.3402, 0.7829, 0.2079], ["O", 0.6773, 0.8069, 0.4095], ["O", 0.9969, 0.6056, 0.3159], ["Mg", 0.8969, 0.835, 0.651], ["O", 0.8749, 0.3427, 0.0296]]}, "run_times": ["r²SCAN and HSE06 on the channel's crystal in our DFT code (4 atoms): 11 s on 16 vCPUs (Intel Xeon).", "melt, quench and vibrations of the glass with PET-MAD, 6 runs (104 atoms): 1,534 to 2,556 s each on 4 vCPUs (AMD EPYC).", "r²SCAN relaxation of the glass in our DFT code, 6 runs (104 atoms): 89 to 651 s each on 16 vCPUs (AMD EPYC, Intel Xeon).", "levels of the glass in our DFT code, once with HSE06 and twice with dielectric-dependent PBE0, 6 runs (104 atoms): 507 to 1,567 s each on 16 vCPUs (AMD EPYC, Intel Xeon).", "melt and quench of the insulator on the channel with PET-MAD, 10 runs (294 atoms): 1,139 to 3,382 s each on 16 vCPUs (AMD EPYC).", "r²SCAN relaxation of the stack in our DFT code, 10 runs (384 atoms): 464 to 946 s each on 16 vCPUs (AMD EPYC, Intel Xeon)."]}